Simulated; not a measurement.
{"formula": "V2O5", "space_group": "Pnma", "property": "lattice thermal conductivity", "of": {"temperature_K": 600}, "method": {"name": "the phonons' Boltzmann equation with three-phonon, four-phonon and isotope scattering, and wave-like tunnelling between branches, on forces from r²SCAN+rVV10", "program": "The DFT code, phono3py 4.13 and FourPhonon 1.3, with our own scripts for the force constants", "known_error": "Our test against measurement left out runs that failed such a check."}, "notes": ["Wavevectors q are in the reciprocal axes of the conventional cell.", "The remaining notes are on the crystal's structure and ground state.", "In our tests on thirteen oxides of pentavalent V, the gap in r²SCAN was from 13% narrower than the measured one to 30% wider, and more often wider."], "caution": "Some of these results are doubtful; see the notes after them.", "values": {"conductivity_W_per_m_K": null}, "structure": {"cell": {"a": 9.897, "b": 3.555, "c": 9.849}, "sites": [["V", "4c", 0.0703, 0.25, 0.1064], ["V", "4c", 0.374, 0.25, 0.0168], ["O", "4c", 0.0711, 0.25, 0.5372], ["O", "4c", 0.2441, 0.25, 0.1437], ["O", "4c", 0.2882, 0.25, 0.8826], ["O", "4c", 0.4359, 0.25, 0.544], ["O", "4c", 0.4955, 0.25, 0.2523]], "relaxed_in": "r²SCAN+rVV10", "starting_structure": "a calculated one from the Materials Project"}, "ground_state": {"method": "r²SCAN+rVV10", "program": "dft", "energy_above_hull_meV_per_atom": 26, "magnetic_order": "none"}, "notes_on_the_results": {"notes": ["The conductivity isn't settled, since much of the heat would pass by tunnelling between modes, which this method overestimates in a crystal of weakly bound layers, chains or molecules.", "The solution itself came to 2.20 W/(m K), as a mean over directions. That and the figures below may be far off, and count as no values. The force constants were fitted to the forces in 50 randomly displaced supercells, with Born charges found by perturbation theory with r²SCAN.", "By direction, the solution came to 1.68 W/(m K) along a, 3.86 along b and 1.06 along c. The lowest isn't settled, since much of it is tunnelling between modes, which this method overestimates across weakly bound layers or chains.", "The heat capacity is 2.99 MJ/(m³ K). In displacements as large as classical thermal motion's, the cubic forces are 21% of the harmonic ones. The strongest bonds set that figure, which says little of a loosely held atom. Over all the modes, most of which carry little heat, the phonons' widths are on average 6.2% of their frequencies, and would be 3.9% without four-phonon scattering. Four-phonon collisions make 28% of the scattering of those that carry the heat.", "Half of the heat is carried by phonons below 89 cm⁻¹, and nine tenths below 565, in a spectrum that reaches 1110 and whose widest gap runs from 875 to 1036. Half is carried by free paths of over 2.5 nm, in modes that hold 3.1% of the heat capacity. Half is carried by phonons that are faster than 2.7 km/s, and half by those that live longer than 1.1 ps. These medians follow whichever modes still carry the heat, so more scattering can raise them.", "By frequency, in steps of 100 cm⁻¹ from zero, the shares of the heat are 53, 17, 4, 9, 5, 3, 2 and 4%, with 2% above 800. By branch, counted from the lowest at each wavevector, the first 6 carry 13, 20, 8, 4, 3 and 2%, and the other 78 together 51%.", "These are the 8 modes with the largest shares of the heat on this mesh of 275 wavevectors, each with its number of equivalent wavevectors, its frequency, speed and lifetime, and their joint share: branch 2 at q = (0, 1/11, 0), ×2, 30 cm⁻¹, 3.6 km/s, 20 ps, 3.3%; branch 2 at q = (1/5, 0, 0), ×2, 22 cm⁻¹, 3.1 km/s, 30 ps, 2.6%; branch 2 at q = (0, 1/11, 1/5), ×4, 35 cm⁻¹, 3.3 km/s, 9.5 ps, 2.0%; branch 2 at q = (1/5, 0, 1/5), ×4, 30 cm⁻¹, 3.0 km/s, 13 ps, 2.0%; branch 3 at q = (1/5, 0, 0), ×2, 37 cm⁻¹, 4.8 km/s, 7.8 ps, 1.6%; branch 4 at q = (0, 1/11, 1/5), ×4, 66 cm⁻¹, 5.0 km/s, 3.4 ps, 1.6%; branch 2 at q = (1/5, 1/11, 1/5), ×8, 42 cm⁻¹, 2.9 km/s, 5.7 ps, 1.6%; branch 3 at q = (0, 1/11, 0), ×2, 62 cm⁻¹, 5.8 km/s, 3.5 ps, 1.5%. The modes nearest Γ also stand for the longer waves that the mesh misses, so their shares, and those of the lowest frequencies, depend on the mesh. The four-phonon rates are sampled at random, so the lifetime and share of a mode that is scattered mostly that way can be far off.", "It would be 38% higher without four-phonon scattering, the same with one isotope of each element, and 1% lower by relaxation times, which treat every collision as resisting the flow. Tunnelling between modes gives 29% of it, or 0.63 W/(m K), which is left out of the shares of the heat above. Tunnelling isn't calculated again for any figure in grains, with one isotope or without four-phonon scattering. Our own correction for the longest sound waves, which phono3py's mesh samples poorly, gives 8% of the conductivity. In grains of 100 nm, whose walls scatter every phonon, it is 2.02 W/(m K), or 92% as much.", "At 600 K its phonons are strongly damped. Heat then also shifts their frequencies, which is left out, and can change the value by a third or more.", "A separate calculation of its harmonic spectrum, by frozen waves, found no imaginary mode at its own wavevectors.", "The remaining notes are on the crystal's structure and ground state.", "The crystal lies 26 meV per atom above another structure of this formula, one from our own calculations in space group P4/n."]}, "run_times": {"this_property": ["Drawing of randomly displaced supercells: 3 s on 4 vCPUs (Intel Xeon).", "r²SCAN+rVV10 single point, 54 runs: from 8 s (140 atoms, 1 k-point) to 43 s (140 atoms, 2×2×2 k-mesh) on 16 vCPUs, summing to 15 min.", "r²SCAN DFPT permittivity and Born charges with their ground state (28 atoms, 40 k-points, further k-points of its own for the field's response): 21 s on 16 vCPUs (AMD EPYC).", "phono3py and FourPhonon, phonon Boltzmann transport with three-phonon scattering and randomly sampled four-phonon processes, after a fit of force constants to given forces (28 atoms, 275 three-phonon q-points): 4.6 min on 16 vCPUs (AMD EPYC).", "Together these used 5.4 vCPU-hours."]}}